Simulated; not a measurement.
{"formula": "Ti3AlC2", "space_group": "P6_3/mmc", "property": "sound speeds, the Debye temperature, and rough estimates of the thermal conductivity", "method": {"name": "Christoffel's equation for sound, starting from the crystal as relaxed in PBE", "program": "dft", "run_in": "PBE", "by_quantity": ["Debye temperature, longitudinal speed of sound, transverse speed of sound: PBE, from the elastic constants"], "in_general": "The elastic constants, from strained cells in the ground state's own method, give the speeds and the Debye temperature. Cahill's model gives the conductivity of a glass, and Slack's formula a rough one for the crystal, with no scattering calculated and the anharmonicity guessed from Poisson's ratio. In our test on 51 measured crystals, with r²SCAN's elastic constants, Slack's was typically off by a factor of 2.6, either way. The ground state's own program gives the stresses. Our own scripts fit the elastic constants to them, and apply the published formulas."}, "structure": {"cell": {"a": 3.079, "c": 18.66}, "sites": [["Ti", "2a", 0, 0, 0], ["Ti", "4f", "1/3", "2/3", 0.1269], ["Al", "2b", 0, 0, 0.25], ["C", "4f", "1/3", "2/3", 0.5694]], "relaxed_in": "PBE", "starting_structure": "a calculated one from the Materials Project"}, "values": {"longitudinal_sound_speed_of_a_polycrystal_in_km/s": 8.82, "shear_sound_speed_of_a_polycrystal_in_km/s": 5.5, "Debye_mean_of_the_sound_speeds_in_km/s": 6.05, "highest_sound_speed_in_any_direction_in_km/s": 9.17, "lowest_sound_speed_in_any_direction_in_km/s": 5.3, "acoustic_impedance_of_a_polycrystal_in_MRayl": 37.2, "Debye_temperature_from_the_elastic_constants_in_K": 771, "least_lattice_thermal_conductivity_at_300_K_by_Cahill's_model_in_W/(m_K)": 1.45, "lattice_thermal_conductivity_at_300_K_by_Slack's_formula_in_W/(m_K)": null}, "notes_on_the_results": {"notes": ["Sound, from the elastic constants by the DFT code's PBE: in a polycrystal 8.82 km/s lengthwise and 5.50 in shear, from a bulk modulus of 158 GPa, a shear modulus of 128 GPa and a density of 4.22 g/cm³. Its acoustic impedance is 37.2 MRayl.", "The three waves' speeds in km/s are 9.17, 5.75 and 5.30 along a; 8.36, 5.30 and 5.30 along c. Over all directions they range from 5.30 to 9.17.", "Debye temperature: 771 K, from a mean speed of 6.05 km/s, which is over the single crystal's directions and weights the slowest waves most.", "Cahill's model gives 1.45 W/(m K) at 300 K for the conductivity that its lattice would have as a glass, which is roughly the least that it could have.", "In PBE it is a metal, whose electrons carry and scatter heat, so Slack's estimate is left out."]}, "run_times": {"this_calculation": ["PBE relaxation in a fixed cell for the elastic constants, 4 runs (12 atoms, 1,936 k-points): from 16 s to 1.8 min (both of those: 5 steps) on 16 vCPUs, summing to 3.3 min."]}}